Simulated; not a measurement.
{"formula": "Sc2Ni6B", "space_group": "Fm-3m", "property": "relaxed structure and formation energy", "method": {"name": "r²SCAN", "program": "dft", "known_error": "On magnetic metals in our tests, it missed measured formation enthalpies by 0.08 eV per atom and volumes by 2% on average. Its competing phases and elements may have used any of our builds. Put on one zero, their energies agreed within 0.13 meV per atom in nine of ten, but about one magnetic run in fifty ended in another state."}, "notes": ["A learned potential took the relaxation's first steps, and DFT finished it. No distortion of lower symmetry was looked for, except any that an order of spins or orbitals brings, so the crystal may be unstable against one.", "The hull is built from a list of measured and predicted phases of these elements, in the same method. Most of those were relaxed by a learned potential and then loosely by DFT, which in a few left the potential's cell as it was.", "In our tests the cohesive energies of 22 transition metals missed by 0.4 eV per atom on average, and a compound carries its elements' errors in proportion.", "The states at the Fermi level are averaged over about 0.1 eV.", "The formation energy is relative to hcp Sc (ferromagnetic in r²SCAN, unlike the real metal; the moments lower that metal by about 40 meV per Sc atom), ferromagnetic fcc Ni and α-rhombohedral B.", "Our list of phases has no other structure of this formula, so none was compared."], "caution": "Some of these results are doubtful; see the notes after them.", "structure": {"cell": {"a": 7.511}, "sites": [["Sc", "8c", 0.25, 0.25, 0.25], ["Ni", "24e", 0.2613, 0, 0], ["B", "4a", 0, 0, 0]], "relaxed_in": "r²SCAN", "before_relaxation": {"source": "a calculated one from the Open Quantum Materials Database", "space_group": "Fm-3m", "cell": {"a": 7.594}, "sites": [["Sc", "8c", 0.25, 0.25, 0.25], ["Ni", "24e", 0.2614, 0, 0], ["B", "4a", 0, 0, 0]]}}, "values": {"formation_energy_eV_per_atom": -0.487, "energy_above_hull_meV_per_atom": 0, "cohesive_energy_eV_per_atom": 5.17, "band_gap_eV": 0.0, "states_at_fermi_level_per_eV_per_atom": 0.53, "unenhanced_sommerfeld_coefficient_mJ_per_K2_per_mol_of_atoms": 1.25, "density_g_per_cm3": 7.1, "volume_Å3_per_atom": 11.77, "magnetic_order": "ferromagnetic", "kind_of_order_is_decided_in_this_method": false, "net_moment_μB_per_formula_unit": 0.84, "dimensions_of_bonding": 3, "is_polar": false, "nearest_neighbours_Å": {"Ni–B": 1.96, "Sc–Ni": 2.66}, "neighbours": {"Sc": "12 Ni at 2.66 Å [cuboctahedron]", "Ni": "1 B at 1.96 Å, 8 Ni (4 at 2.54 and 4 at 2.78 Å) and 4 Sc at 2.66 Å", "B": "6 Ni at 1.96 Å [BNi₆ octahedron]"}, "shortest_distances_of_other_pairs_Å": {"Sc–Sc": 3.76}, "lowest_mixture_of_other_formulas": [{"formula": "Sc3Ni7B2", "space_group": "P6_3/mmc", "share_of_atoms": 0.431, "formation_energy_eV_per_atom": -0.551, "structure_is_by_analogy": true}, {"formula": "ScNi3", "space_group": "R-3m", "share_of_atoms": 0.379, "formation_energy_eV_per_atom": -0.401, "structure_is_by_analogy": true}, {"formula": "Sc3Ni20B6", "space_group": "Fm-3m", "share_of_atoms": 0.19, "formation_energy_eV_per_atom": -0.429, "structure_is_from": "the Materials Project"}], "energy_above_that_mixture_meV_per_atom": -16}, "notes_on_the_results": {"notes": ["The relaxed crystal is itself among the listed phases, one from OQMD.", "The magnetic order is undecided, since the lowest states are too close to rank with confidence. DFT often gives a metal weak moments that the real one lacks, so this one's may not be real."]}, "run_times": {"relaxation_and_ground_state": ["The learned potential PET-OMat, first guess at the structure, which DFT may not use (9 atoms): 8 s on 4 vCPUs (Intel Xeon).", "r²SCAN single point, 10 runs (9 atoms): from 6 s (7×7×7 k-mesh, light settings) to 36 s (7×7×7 k-mesh, spin-polarised, light settings) on 4 vCPUs (AMD EPYC), summing to 2.2 min.", "r²SCAN single point, 3 runs (18 atoms, spin-polarised, light settings): from 17 s (216 k-points) to 28 s (256 k-points) on 16 vCPUs (AMD EPYC), summing to 68 s.", "r²SCAN relaxation (9 atoms, 7×7×7 k-mesh, spin-polarised, 5 steps): 17 s on 4 vCPUs (AMD EPYC).", "r²SCAN single point with band energies (9 atoms, 1,024 k-points, bands at 83 k-points, spin-polarised): 12 s on 16 vCPUs (AMD EPYC).", "Together these used 32 vCPU-minutes."]}}